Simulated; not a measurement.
{"formula": "BiScSe3", "space_group": "P2_1/m", "property": "Seebeck coefficient against doping and temperature", "of": {"carriers": "electrons"}, "method": {"name": "Boltzmann equation at a constant relaxation time, on HSE06's bands with spin–orbit coupling, as our own script fitted them to its levels and r²SCAN's", "program": "The DFT code and BoltzTraP2 26.3.1", "known_error": "In our tests on 16 doped crystals with gaps under 1 eV in r²SCAN, it missed 66 measured coefficients by 20 μV/K in the median, and nine in ten by under 70. Our checks add no k-points between the lines that a note describes, so a value can occasionally be off by several times what they show, above all where many bands cross near an edge, as in a supercell."}, "notes": ["Each mass is that of one parabolic band with as many electrons and the same conductivity or Seebeck coefficient. Those are of the electrons alone, and count the undoped crystal's own among them.", "The values without an axis are for grains of all orientations side by side. In so low a symmetry the axes are the conductivity's principal ones, which are found anew at each doping and temperature.", "While one sign of carrier conducts, the coefficient depends on how the relaxation time changes with energy, and not on its length. The second set of values has scattering in proportion to the density of states, which in doped crystals missed measurements by more, nearly always falling short, and sometimes had the wrong sign.", "The highest power factor is sought among the dopings of 10¹⁷ to 10²¹ per cm³ that give the coefficient the carriers' own sign, and leave the Fermi level within 0.5 eV of the gap.", "Doping only moves the Fermi level in the static crystal's bands, which is crude at 10²¹ per cm³. Phonon drag and polarons are left out, and whether the crystal can be so doped or so heated isn't calculated.", "The remaining notes are on the crystal's structure and ground state.", "Without spin–orbit coupling, the gap in r²SCAN+rVV10 of a compound of Pb, Bi or Po can be far wider than the real one, as it is in PbTe and Bi₂Te₃.", "With spin–orbit coupling a gap in r²SCAN+rVV10 is usually too narrow, so it needn't be nearer the real one than the gap without."], "caution": "Some of these results are doubtful; see the notes after them.", "values": {"net_doping_per_cm3": [1e+18, 1e+19, 1e+20, 1e+21], "seebeck_coefficient_microvolt_per_K": {"300 K": [-429, -236, -84, -20], "600 K": [-525, -330, -153, -36], "900 K": [-400, -385, -201, -54]}, "seebeck_coefficient_with_scattering_by_density_of_states_microvolt_per_K": {"300 K": [-380, -188, -40, 5], "600 K": [-462, -266, -88, 4], "900 K": [-363, -316, -130, -5]}, "seebeck_coefficient_by_axis_microvolt_per_K": {"best conducting": {"300 K": [-429, -236, -85, -35], "600 K": [-524, -328, -150, -57], "900 K": [-395, -379, -192, -73]}, "second": {"300 K": [-427, -234, -83, -4], "600 K": [-526, -331, -157, -12], "900 K": [-469, -395, -212, -26]}, "third": {"300 K": [-442, -248, -86, 9], "600 K": [-525, -329, -143, -27], "900 K": [-104, -368, -188, -77]}}, "conductivity_over_relaxation_time_1e18_per_ohm_m_s": {"300 K": [0.06, 0.59, 5.1, 25], "600 K": [0.051, 0.5, 4.5, 23], "900 K": [0.056, 0.41, 3.8, 21]}, "conductivity_over_relaxation_time_by_axis_1e18_per_ohm_m_s": {"best conducting": {"300 K": [0.09, 0.88, 7.6, 38], "600 K": [0.076, 0.75, 6.7, 36], "900 K": [0.082, 0.61, 5.5, 34]}, "second": {"300 K": [0.079, 0.77, 6.5, 34], "600 K": [0.066, 0.65, 5.8, 29], "900 K": [0.07, 0.55, 5.1, 26]}, "third": {"300 K": [0.011, 0.11, 1.1, 2.7], "600 K": [0.01, 0.1, 0.92, 3.0], "900 K": [0.015, 0.082, 0.73, 3.2]}}, "undoped_seebeck_coefficient_microvolt_per_K": {"600 K": 18, "900 K": 30}, "undoped_seebeck_coefficient_with_scattering_by_density_of_states_microvolt_per_K": {"600 K": -84, "900 K": -1}, "undoped_seebeck_coefficient_by_axis_microvolt_per_K": {"best conducting": {"600 K": 109, "900 K": 61}, "second": {"600 K": -245, "900 K": -130}, "third": {"600 K": 319, "900 K": 312}}, "undoped_conductivity_over_relaxation_time_1e18_per_ohm_m_s": {"600 K": 0.0015, "900 K": 0.037}, "undoped_conductivity_over_relaxation_time_by_axis_1e18_per_ohm_m_s": {"best conducting": {"600 K": 0.0024, "900 K": 0.057}, "second": {"600 K": 0.0015, "900 K": 0.039}, "third": {"600 K": 0.00057, "900 K": 0.016}}, "undoped_carriers_of_each_sign_per_cm3": {"600 K": 1.5e+16, "900 K": 4.3e+17}, "fermi_level_above_the_conduction_band_bottom_eV": {"300 K": [-0.07, 0.0, 0.11, 0.36], "600 K": [-0.19, -0.07, 0.08, 0.36], "900 K": [-0.33, -0.16, 0.04, 0.34]}, "conductivity_mass_in_electron_masses": {"300 K": [0.47, 0.48, 0.56, 1.1], "600 K": [0.56, 0.56, 0.63, 1.2], "900 K": [0.68, 0.68, 0.75, 1.4]}, "seebeck_mass_in_electron_masses": {"300 K": [0.61, 0.61, 0.64, 0.65], "600 K": [0.64, 0.64, 0.67, 0.61], "900 K": [0.68, 0.68, 0.7, 0.61]}, "highest_power_factor_over_relaxation_time_1e10_W_per_m_K2_s": {"300 K": 4.0, "600 K": 10, "900 K": 16}, "doping_at_that_power_factor_per_cm3": {"300 K": 4e+19, "600 K": 1e+20, "900 K": 2e+20}, "seebeck_coefficient_at_that_power_factor_microvolt_per_K": {"300 K": -140, "600 K": -145, "900 K": -162}, "gap_of_these_bands_eV": 0.84}, "structure": {"cell": {"a": 6.723, "b": 3.975, "c": 10.41, "beta": 100.09}, "sites": [["Bi", "2e", 0.1511, 0.25, 0.1483], ["Sc", "2e", 0.2656, 0.25, 0.5148], ["Se", "2e", 0.5364, 0.25, 0.3467], ["Se", "2e", 0.7367, 0.25, 1.0144], ["Se", "2e", 0.9466, 0.25, 0.6388]], "relaxed_in": "r²SCAN+rVV10", "starting_structure": "a calculated one from the Alexandria database"}, "ground_state": {"method": "r²SCAN+rVV10", "program": "dft", "energy_above_hull_meV_per_atom": 35, "magnetic_order": "none"}, "notes_on_the_results": {"notes": ["The bands are r²SCAN's, corrected by a fit to HSE06's own levels at 38 k-points. Near the edges the fit misses a point that is left out of it by about 5 meV, on average.", "The bands have a gap of 0.84 eV, against a gap of 0.64 eV in r²SCAN with spin–orbit coupling. HSE06 was made self-consistent on a thin k-mesh, which can widen a narrow gap by about 0.05 eV.", "Within 0.3 eV of their bottom, the conduction bands have minima at the zone-boundary point k = (0.5, 0, −0.5) (one valley). Here k is in the reciprocal axes of the conventional cell. Valleys with a barrier of under 15 meV between them count as one. Where two bands cross, the interpolation can make the crossing look like a valley.", "The sums count the calculated bands' states within 1.2 eV of the band edges, with BoltzTraP2's limit on the Fermi function's argument (fd._FD_XMAX) set to 60. For the second set, our script finds the mean squared velocity at each energy in bins of 0.005 meV, on up to eight randomly shifted k-meshes.", "BoltzTraP2 interpolated the bands from 782 k-points that symmetry leaves distinct, and misses further points near the edges by about 1 meV. The crystal's lattice planes lie up to 10.2 Å apart, so each k-point near a band edge was put on a line of 12 across the zone, at right angles to those planes. As a check, the sums were repeated with lines of half as many, and with a Fourier series that is smoother from one line to the next, each time with other random shifts. That changes the given tables of Seebeck coefficients and conductivities by 1% or less, with a coefficient's size taken as at least 86 μV/K and at most 500.", "The undoped crystal's own electrons and holes change the coefficient by 10 μV/K or more up to 10¹⁸ per cm³ at 900 K, and the second set's often at heavier doping and lower temperature too. Those values hang on the gap, and on giving electrons and holes the same relaxation time.", "The undoped values hang on the gap, and the coefficient above all on the assumption that electrons and holes have the same relaxation time. At 600 and 900 K the two sets disagree even in its sign, so the bands alone don't settle it. At 600 K they hold only for a perfect crystal, since a real one's defects can outnumber so few carriers. At 300 K so few carriers cross the gap that they aren't given."]}, "run_times": {"this_property": ["r²SCAN single point, 2 runs (10 atoms): 5 s (36 k-points) and 10 s (150 k-points) on 4 vCPUs (AMD EPYC 9R45).", "r²SCAN single point with band energies, 4 runs (10 atoms, 36 k-points): from 10 s (bands at 25 k-points) to 14 s (bands at 84 k-points) on 4 vCPUs, summing to 49 s.", "r²SCAN+SOC single point with band energies, 12 runs (10 atoms, 36 k-points): from 17 s (bands at 8 k-points) to 73 s (bands at 93 k-points) on 16 vCPUs, summing to 9.3 min.", "Gaussian-process model of a hybrid's correction to the bands, 3 runs: 2 s each on 4 vCPUs (AMD EPYC), summing to 6 s.", "HSE06+SOC single point with band energies, 3 runs (10 atoms, 18 k-points, light settings): from 2.0 min (bands at 9 k-points) to 2.5 min (bands at 12 k-points) on 16 vCPUs (AMD EPYC), summing to 7.0 min.", "BoltzTraP2, band interpolation and Boltzmann transport, 3 runs (10 atoms, 7 bands): from 10 s (680 irreducible k-points) to 12 s (782 irreducible k-points) on 4 vCPUs (AMD EPYC), summing to 32 s.", "BoltzTraP2, band interpolation and search for valleys (10 atoms, 7 bands, 327 irreducible k-points): 4 s on 4 vCPUs (AMD EPYC).", "Together these used 4.5 vCPU-hours."]}}